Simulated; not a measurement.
{"title": "GaH(g) + H* → GaH₂*, at a surface N atom on H-covered InN(000-1)", "sort": "insertion in a surface bond", "process": "epitaxy on InN from the vapour, or its doping, pretreatment or contamination", "equation": "GaH(g) + H* → GaH₂*", "surface": "H-covered InN(000-1): the face that ends in N. Three top atoms in four bear H. The site is a surface N atom. In the equation, * marks a group on the surface.", "molecules": ["gallium monohydride"], "series": [{"series": "insertion in a surface bond, as the crystal changes (reaction: GaH(g) + H* → GaH₂*; face: (000-1); cover of the other sites: H; at a surface N atom, with one top atom in four uncovered)", "what_changes": "the crystal", "here": "InN"}, {"series": "insertion in a surface bond, as the face changes (reaction: GaH(g) + H* → GaH₂*; crystal: InN; cover of the other sites: H)", "what_changes": "the face", "here": "(000-1), at a surface N atom, with one top atom in four uncovered"}, {"series": "insertion in a surface bond, as the reaction changes (crystal: InN; face: (000-1); cover of the other sites: H; at a surface N atom, with one top atom in four uncovered)", "what_changes": "the reaction", "here": "GaH(g) + H* → GaH₂*"}], "method": {"slab": "The slab has 8 atomic layers, and was built at the bulk's r²SCAN+rVV10 lattice constants. Its lowest two layers are held, as is the underside's ending of H on three dangling bonds in four and NH₃ on the fourth. The top's reconstruction and cover were chosen, and weren't tested against others. For this record DFT relaxed all but the 45 held atoms of the slab's 126 (In₄₈N₅₁H₂₇), in a periodic cell of 12.25 by 12.25 Å at 120° (1.30 nm²) that is 27.5 Å high.", "dft": "Plane-wave PAW DFT in our DFT code, with a cutoff of 510 eV (around which the plane waves fade out), a 2×2 mesh of k-points shifted from Γ by 0.5 and 0.5 of a step, Gaussian smearing of 0.02 eV and a dipole correction. Each gas is one molecule in a box, at the same cutoff. Structures were converged on r²SCAN+rVV10's own forces, to 0.03 eV/Å unless a doubt says otherwise, by our optimiser, in which a learned potential only chooses the next point. Each energy is then a single point with a search for lower electronic states, magnetic ones included. The values in HSE06-D3(BJ), rev-vdW-DF2 and RPBE are such single points on r²SCAN+rVV10's structures, and not those methods' own minima or saddles. RPBE has no dispersion term, so can put a state that dispersion binds, as it does a large adsorbed molecule, far too high.", "search": "Paths were searched with the potential PET-MAD (PET-MAD-S 1.6, learned from r²SCAN without spin), with D3(BJ) added. From 1 choice of reacting atoms it relaxed 109 poses with the bonds half made, tried to climb from 15 of them to saddles, and drove the bonds from 10 other starts, and found 14 paths, repeats included. One of the lowest paths was then tried in DFT. Each saddle has a negative curvature in DFT, and was followed down on both sides. A lower path, or another reaction altogether, may exist. Any barrier between the gas and the path's start wasn't searched for in DFT.", "zero_point_terms": "They are harmonic, from the vibrations of 7 atoms at and around the reacting bonds, with all the others held. Each is for r²SCAN+rVV10's own states, and needn't suit a method whose value is between others.", "warnings": "The optimiser's points go through the program's interface for dynamics, which can warn of a trajectory's energy whenever the search jumps to an unrelated structure. A real change of electronic state at a given structure shows against its single point, and is then listed as a doubt."}, "known_errors": ["This sort of step hasn't been checked against measurements. Where 17 of our saddles' energies from the gas were set against experiments, mostly for small molecules on silicon and metals, r²SCAN+rVV10 was off by 0.38 eV on average (70% of their mean size), and too low in 16. On the same structures the error was 0.30 eV (55%) in rev-vdW-DF2, 0.28 eV (51%) in RPBE.", "In 94 random steps of this kind, a second search with two to four times the tries found a path more than 0.1 eV lower, or one with no barrier, in 6, where barriers averaged 1.0 eV. Six slower ones hadn't ended, and neither search can find a mechanism that wasn't among its routes.", "On our structures, mostly of non-metals, VASP's single points repeated 133 of r²SCAN+rVV10's barriers to 0.008 eV on average (1% of their mean size), and 159 reaction energies to 0.012 eV (1%). A finer k-mesh moved such values by under 0.01 eV on average (under 1%), and by 0.17 eV at most.", "Energies are electronic ones, extrapolated to no smearing, with no zero-point, thermal or entropy terms and no spin–orbit coupling. They hold for this slab and coverage, and the slab's size wasn't varied for this case."], "reacting_bonds": {"site_and_mechanism": "the Ga atom enters the N–H bond", "bonds_to_form": ["Ga127–N6", "Ga127–H125"], "bonds_to_break": ["N6–H125"]}, "outcome": "One saddle was found on the path.", "values": [{"quantity": "barrier", "definition": "The energy of the saddle less that of the path's start.", "eV": {"r²SCAN+rVV10": 1.26, "HSE06-D3(BJ)": 1.43, "rev-vdW-DF2": 1.23, "RPBE": 1.2}, "agreement": "The slab's 3 methods with dispersion span 0.20 eV, or 16% of r²SCAN+rVV10's value.", "zero_point_term_to_add_eV": {"r²SCAN+rVV10": -0.15}}, {"quantity": "saddle's energy from the gas", "definition": "The energy of the saddle less that of the reactants apart. It's negative where the saddle lies below the gas's level.", "eV": {"r²SCAN+rVV10": -0.46, "HSE06-D3(BJ)": -0.29, "rev-vdW-DF2": -0.18, "RPBE": 0.3}, "agreement": "The slab's 3 methods with dispersion agree on the sign, and span 0.28 eV, or 61% of r²SCAN+rVV10's value. RPBE, without dispersion, has the opposite sign to r²SCAN+rVV10.", "zero_point_term_to_add_eV": {"r²SCAN+rVV10": -0.1}}, {"quantity": "reverse barrier", "definition": "The energy of the saddle less that of the path's end.", "eV": {"r²SCAN+rVV10": 1.22, "HSE06-D3(BJ)": 1.23, "rev-vdW-DF2": 1.06, "RPBE": 1.07}, "agreement": "The slab's 3 methods with dispersion span 0.17 eV, or 14% of r²SCAN+rVV10's value.", "zero_point_term_to_add_eV": {"r²SCAN+rVV10": -0.1}}, {"quantity": "adsorption energy", "definition": "The energy of the path's start less that of the reactants apart. It's negative where the gas binds, before it reacts. Only places near the reacting sites were searched.", "eV": {"r²SCAN+rVV10": -1.72, "HSE06-D3(BJ)": -1.72, "rev-vdW-DF2": -1.41, "RPBE": -0.9}, "agreement": "The slab's 3 methods with dispersion agree on the sign, and span 0.31 eV, or 18% of r²SCAN+rVV10's value. RPBE, without dispersion, has the same sign as r²SCAN+rVV10.", "zero_point_term_to_add_eV": {"r²SCAN+rVV10": 0.05}}, {"quantity": "reaction energy", "definition": "The energy of the path's end less that of the reactants apart. It's negative where the step releases energy. The product is the minimum in which this path ends, and may not be the lowest.", "eV": {"r²SCAN+rVV10": -1.68, "HSE06-D3(BJ)": -1.52, "rev-vdW-DF2": -1.24, "RPBE": -0.76}, "agreement": "The slab's 3 methods with dispersion agree on the sign, and span 0.44 eV, or 26% of r²SCAN+rVV10's value. RPBE, without dispersion, has the same sign as r²SCAN+rVV10.", "zero_point_term_to_add_eV": {"r²SCAN+rVV10": 0.0}}], "rate_constants": {"about": "log₁₀ of rates in s⁻¹ over one saddle at one site, by harmonic transition-state theory. Each takes its method's energies, and r²SCAN+rVV10's quantum vibrations of the atoms that the zero-point terms cover, with those under 50 cm⁻¹ raised to that. The spread is that of the methods with dispersion. It isn't the whole error, since tunnelling, other paths, anharmonic motion and the other atoms' entropy are left out. None is given where a barrier is too low for the theory, or from a molecule that the method binds by under 3kT. They haven't been checked against measurements, and aren't rates of growth or etching.", "tables": [{"of": "From the gas over the saddle. It's for a free site and an ideal gas at 1 Torr, and holds while adsorbed molecules mostly desorb again. None is given where they would mostly fill the site.", "rates": [{"celsius": 550, "log10_per_second": {"r²SCAN+rVV10": null, "HSE06-D3(BJ)": null, "rev-vdW-DF2": 4.5, "RPBE": 1.5}}, {"celsius": 700, "log10_per_second": {"r²SCAN+rVV10": null, "HSE06-D3(BJ)": null, "rev-vdW-DF2": 4.3, "RPBE": 1.8}}]}, {"of": "From the path's start over the saddle. The molecule can desorb instead, so this doesn't rank gases by how readily they react.", "rates": [{"celsius": 400, "log10_per_second": {"r²SCAN+rVV10": 4.5, "HSE06-D3(BJ)": 3.2, "rev-vdW-DF2": 4.7, "RPBE": 4.9}, "spread_in_decades": 1.5}, {"celsius": 550, "log10_per_second": {"r²SCAN+rVV10": 6.0, "HSE06-D3(BJ)": 5.0, "rev-vdW-DF2": 6.2, "RPBE": 6.4}, "spread_in_decades": 1.2}, {"celsius": 700, "log10_per_second": {"r²SCAN+rVV10": 7.1, "HSE06-D3(BJ)": 6.2, "rev-vdW-DF2": 7.3, "RPBE": 7.4}, "spread_in_decades": 1.1}]}, {"of": "Backwards from the path's end over the saddle.", "rates": [{"celsius": 400, "log10_per_second": {"r²SCAN+rVV10": 5.1, "HSE06-D3(BJ)": 5.0, "rev-vdW-DF2": 6.3, "RPBE": 6.2}, "spread_in_decades": 1.3}, {"celsius": 550, "log10_per_second": {"r²SCAN+rVV10": 6.7, "HSE06-D3(BJ)": 6.6, "rev-vdW-DF2": 7.7, "RPBE": 7.6}, "spread_in_decades": 1.1}, {"celsius": 700, "log10_per_second": {"r²SCAN+rVV10": 7.8, "HSE06-D3(BJ)": 7.7, "rev-vdW-DF2": 8.6, "RPBE": 8.6}, "spread_in_decades": 0.9}]}]}, "states": {"about": "All of these are r²SCAN+rVV10's, unless a key names another method. An atom's number is its place in the cell, and a bonded neighbour is any atom within about 1.3 times the sum of the covalent radii, which at a saddle can be a mere contact. Energies count from the surface before the step, with any arriving gas far away. An imaginary wavenumber is from DFT's curvature along a direction that the optimiser's model gave, so its size is a lower limit. Stiff vibrations are the harmonic ones above 1300 cm⁻¹, of the atoms around the reacting bonds alone. A slab's gap and edges are those of the whole thin slab at its k-points, surface states and underside included, so they aren't the material's own. Those points omit Γ, so they can overstate even the slab's gap, and serve only to compare states. Where a molecule has no bound empty level, its LUMO is a state of its box. The dipole is the whole cell's, and is positive where its positive end is on top.", "in_order": [{"state": "the surface before the step", "is": "a minimum", "lengths_Å": {"N6–H125": 1.02}, "stiff_vibrations_per_cm": [3434], "bonded_neighbours_Å": {"N6": "H125 1.02, In17 2.16, In16 2.17, In20 2.17", "H125": "N6 1.02"}, "bader_charges_e": {"N6": -1.41, "H125": 0.34}, "gap_eV": {"r²SCAN+rVV10": 1.37, "HSE06-D3(BJ)": 1.98}, "band_edges_from_the_vacuum_eV": {"r²SCAN+rVV10": {"highest_filled": -4.44, "lowest_empty": -3.08}, "HSE06-D3(BJ)": {"highest_filled": -4.82, "lowest_empty": -2.84}}, "dipole_e_Å": 0.2}, {"state": "the arriving gas", "is": "a molecule of GaH", "stiff_vibrations_per_cm": [1593], "bonded_neighbours_Å": {"Ga127": "H128 1.67"}, "bader_charges_e": {"Ga127": 0.51}, "homo_lumo_gap_eV": {"r²SCAN+rVV10": 3.02, "HSE06-D3(BJ)": 3.52}}, {"state": "the path's start", "is": "a minimum", "energy_eV": -1.72, "lengths_Å": {"Ga127–N6": 4.05, "Ga127–H125": 3.64, "N6–H125": 1.02}, "stiff_vibrations_per_cm": [1319, 3423], "bonded_neighbours_Å": {"N6": "H125 1.02, In17 2.16, In20 2.16, In16 2.18", "H125": "N6 1.02", "Ga127": "H128 1.71, N10 2.03"}, "bader_charges_e": {"N6": -1.42, "H125": 0.34, "Ga127": 0.46, "sum over the atoms from the gas": -0.07}, "gap_eV": {"r²SCAN+rVV10": 0.38, "HSE06-D3(BJ)": 0.72}, "dipole_e_Å": -0.39, "other_bonds_since_the_reactants": "N10–Ga127 formed"}, {"state": "the saddle", "is": "a saddle", "energy_eV": -0.46, "lengths_Å": {"Ga127–N6": 3.12, "Ga127–H125": 1.74, "N6–H125": 1.58}, "angles_deg": {"H125–N6–Ga127": 21, "N6–H125–Ga127": 140}, "imaginary_wavenumber_per_cm": 1070, "stiff_vibrations_per_cm": [1772], "bonded_neighbours_Å": {"N6": "In17 2.11, In20 2.12, In16 2.15", "H125": "Ga127 1.74", "Ga127": "H128 1.59, H125 1.74, N10 1.94"}, "bader_charges_e": {"N6": -1.41, "H125": -0.03, "Ga127": 0.89, "sum over the atoms from the gas": 0.48}, "gap_eV": {"r²SCAN+rVV10": 0.99, "HSE06-D3(BJ)": 1.48}, "dipole_e_Å": -0.06, "other_bonds_since_the_reactants": "N10–Ga127 formed"}, {"state": "the path's end", "is": "a minimum", "energy_eV": -1.68, "lengths_Å": {"Ga127–N6": 2.07, "Ga127–H125": 1.57, "N6–H125": 2.97}, "stiff_vibrations_per_cm": [1877, 1897], "bonded_neighbours_Å": {"N6": "Ga127 2.07, In17 2.14, In20 2.16, In16 2.20", "H125": "Ga127 1.57", "Ga127": "H128 1.56, H125 1.57, N6 2.07, N10 2.09"}, "bader_charges_e": {"N6": -1.55, "H125": -0.42, "Ga127": 1.33, "sum over the atoms from the gas": 0.91}, "gap_eV": {"r²SCAN+rVV10": 1.29, "HSE06-D3(BJ)": 1.95}, "dipole_e_Å": -0.2, "other_bonds_since_the_reactants": "N10–Ga127 formed"}]}, "structures": {"about": "Positions in Å of the reacting groups and the atoms that hold them, with the vacuum along +z. The slab is periodic in its plane, so two bonded atoms may be printed a cell apart. The minima and saddles are r²SCAN+rVV10's.", "the path's start": "N6 4.09 3.55 17.67; N10 4.09 7.07 17.67; In16 5.07 1.70 17.05; In17 2.04 3.53 17.00; In20 5.11 5.34 17.00; H125 4.09 3.56 18.69; Ga127 4.07 7.05 19.70; H128 2.36 7.10 19.78", "the saddle": "N6 4.09 3.62 17.79; N10 4.09 7.00 17.72; In16 5.01 1.79 17.15; In17 2.12 3.54 17.04; In20 5.11 5.25 16.90; H125 4.02 4.55 19.06; Ga127 3.78 6.22 19.48; H128 3.08 7.30 20.41", "the path's end": "N6 4.09 3.78 17.79; N10 4.09 6.82 17.77; In16 5.00 1.86 17.21; In17 2.10 3.56 17.02; In20 5.19 5.28 16.70; H125 5.37 5.31 19.98; Ga127 4.02 5.29 19.20; H128 2.66 5.30 19.96"}, "run_times": ["relaxations with the learned potential PET-MAD and D3(BJ) (126 atoms): 24 s on 8 vCPUs (Intel Xeon).", "search for the step's paths with the learned potential PET-MAD and D3(BJ) (128 atoms): 2,587 s on 16 vCPUs (AMD EPYC).", "r²SCAN+rVV10 relaxation in our DFT code, with the learned potential PET-MAD choosing the steps, 2 runs (126 to 128 atoms): 94 to 134 s each on 16 vCPUs (AMD EPYC).", "r²SCAN+rVV10 single point in our DFT code, with a search for lower electronic states, 5 runs (126 to 128 atoms): 209 to 790 s each on 16 vCPUs (AMD EPYC, Intel Xeon, Intel Xeon 6975P-C).", "r²SCAN+rVV10 relaxation of a molecule in our DFT code, with the learned potential PET-MAD choosing the steps (2 atoms): 13 s on 8 vCPUs (AMD EPYC).", "r²SCAN+rVV10 single point of a molecule in our DFT code, with a search for lower electronic states (2 atoms): 20 s on 8 vCPUs (AMD EPYC).", "r²SCAN+rVV10 search for saddles and their ends in our DFT code, with the learned potential PET-MAD choosing the steps (128 atoms): 870 s on 16 vCPUs (AMD EPYC).", "rev-vdW-DF2 single point of a molecule in our DFT code, with a search for lower electronic states (2 atoms): 9 s on 8 vCPUs (AMD EPYC).", "RPBE single point of a molecule in our DFT code, with a search for lower electronic states (2 atoms): 7 s on 8 vCPUs (AMD EPYC).", "HSE06-D3(BJ) single point of a molecule in our DFT code, with a search for lower electronic states (2 atoms): 10 s on 8 vCPUs (AMD EPYC).", "rev-vdW-DF2 single point in our DFT code, with a search for lower electronic states (126 atoms): 90 s on 16 vCPUs (AMD EPYC).", "RPBE single point in our DFT code, with a search for lower electronic states (126 atoms): 94 s on 16 vCPUs (AMD EPYC).", "HSE06-D3(BJ) single point in our DFT code, with a search for lower electronic states (126 atoms): 34 s on one H100.", "rev-vdW-DF2 single points on 3 structures in our DFT code, with a search for lower electronic states (128 atoms): 419 s on 16 vCPUs (AMD EPYC).", "RPBE single points on 3 structures in our DFT code, with a search for lower electronic states (128 atoms): 426 s on 16 vCPUs (Intel Xeon).", "HSE06-D3(BJ) single points on 3 structures in our DFT code, with a search for lower electronic states (128 atoms): 3,098 s on 16 vCPUs (AMD EPYC).", "r²SCAN+rVV10 force constants by finite differences in our DFT code, 4 runs (126 to 128 atoms): 848 to 1,405 s each on 16 vCPUs (AMD EPYC, Intel Xeon).", "r²SCAN+rVV10 force constants by finite differences in our DFT code (2 atoms): 38 s on 8 vCPUs (Intel Xeon)."]}